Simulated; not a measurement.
{"formula": "Fe2TiO5", "space_group": "P1", "property": "orbital make-up of the electronic states", "method": {"name": "r²SCAN+U (U = 2.5 eV on Fe and 1.4 eV on Ti), with Löwdin's projections of the states", "program": "our DFT code", "known_error": "In our tests on eleven compounds of Cr to Ni, VASP's U, which acts on other orbitals than our DFT code's, gave the d states 1 to 9 points more of the valence edge, in one made the lowest empty state another band's, and moved the d states' centre up by up to 0.4 eV and the anion's p down by up to 0.6 in the five where those were compared, while another choice of orbitals often changes a share by 10 to 60% of itself."}, "notes": ["Our DFT code projects the states on free atoms' orbitals, made orthogonal by Löwdin's method, and our own script averages over energy, so counts and shares are approximate.", "A shell's centre is the mean energy of the middle 80% of its filled states, over all its element's atoms, and its marks are the means around their 10% and 90% points. Its count includes its share of the bonds, so a formally empty shell has one too.", "What a shell has below the lowest energy that is counted, as in the 2s bands of N, O and F, is left out, so its count can be short.", "Energies are from the valence-band top, and states are counted down to −12 eV. A shell may have gaps between its marks, so its centre is a mean and needn't be a level. Weight in a distant band can pull a mark far out, and the centre too.", "The U lowers the filled states of the shell that it acts on and raises the empty ones, so these figures depend on its size.", "The shares of the highest filled and the lowest empty state are means over any states that are degenerate with them. Those within 0.3 eV can differ, since a flatter band nearby can outweigh that state.", "The rest of the states lies in shells that aren't named, such as most elements' outer s, or in no orbital, as between the atoms. Most metals' empty p shells aren't projected on, so their neighbours' counts and shares take in part of that weight.", "The remaining notes are on the crystal's structure and ground state.", "In our tests on oxides, the gap in r²SCAN with a U missed measured ones by 0.5 eV on average, and was about as often too wide as too narrow.", "r²SCAN+U can choose the wrong magnetic order, or give one to a crystal that really has none."], "structure": {"cell": {"a": 5.257, "b": 7.445, "c": 10.004, "alpha": 89.92, "beta": 89.84, "gamma": 69.52}, "sites": [["Fe", "1a", 0, 0, 0], ["Fe", "1a", 0.0124, 0.3361, 0.1854], ["Fe", "1a", 0.0046, 1.0028, 0.3667], ["Fe", "1a", 0.0892, 0.3644, 0.8727], ["Fe", "1a", 0.5, 0.5021, 0.367], ["Fe", "1a", 0.518, 0.8389, 0.1834], ["Fe", "1a", 0.574, 0.5273, 0.6876], ["Fe", "1a", 0.5897, 0.8642, 0.8742], ["Ti", "1a", 0.0756, 0.0268, 0.6883], ["Ti", "1a", 0.0949, 0.3677, 0.4966], ["Ti", "1a", 0.4982, 0.4996, 0.9972], ["Ti", "1a", 0.594, 0.8651, 0.4953], ["O", "1a", 0.1574, 0.0494, 0.1849], ["O", "1a", 0.2176, 0.4096, 0.3215], ["O", "1a", 0.233, 0.4084, 0.0524], ["O", "1a", 0.2574, 0.0872, 0.8553], ["O", "1a", 0.2688, 0.0908, 0.5105], ["O", "1a", 0.3331, 0.772, 0.0053], ["O", "1a", 0.3419, 0.7806, 0.3713], ["O", "1a", 0.3651, 0.454, 0.5505], ["O", "1a", 0.3689, 0.4577, 0.8213], ["O", "1a", 0.424, 0.8175, 0.6775], ["O", "1a", 0.6498, 0.5503, 0.1823], ["O", "1a", 0.7247, 0.9058, 0.3232], ["O", "1a", 0.7211, 0.9084, 0.0505], ["O", "1a", 0.7553, 0.585, 0.8578], ["O", "1a", 0.7727, 0.5926, 0.5143], ["O", "1a", 0.8307, 0.2818, 0.0064], ["O", "1a", 0.8384, 0.2823, 0.3678], ["O", "1a", 0.8636, 0.9593, 0.5532], ["O", "1a", 0.8718, 0.9573, 0.8132], ["O", "1a", 0.9373, 0.306, 0.678]], "relaxed_in": "r²SCAN+U (U = 2.5 eV on Fe and 1.4 eV on Ti)", "starting_structure": "a calculated one from the Materials Project"}, "values": {"filled_shells": {"Fe 3d": {"electrons_per_atom": 5.6, "centre_eV": -5.61, "lower_mark_eV": -6.9, "upper_mark_eV": -1.7}, "Ti 3d": {"electrons_per_atom": 1.9, "centre_eV": -3.66, "lower_mark_eV": -5.6, "upper_mark_eV": -1.5}, "O 2p": {"electrons_per_atom": 5.1, "centre_eV": -2.93, "lower_mark_eV": -5.7, "upper_mark_eV": -0.9}}, "shares_within_0.3_eV_of_the_valence_band_top_percent": {"O 2p": 76, "Fe 3d": 19, "Ti 3d": 2, "the rest": 3}, "shares_within_0.3_eV_of_the_conduction_band_bottom_percent": {"Fe 3d": 78, "Ti 3d": 15, "O 2p": 5, "the rest": 2}, "shares_of_the_highest_filled_state_percent": {"O 2p": 80, "Fe 3d": 17, "Ti 3d": 1, "the rest": 2}, "shares_of_the_lowest_empty_state_percent": {"Fe 3d": 73, "Ti 3d": 25, "O 2p": 1, "the rest": 1}, "other_spins_edge_below_the_valence_band_top_eV": 0.06, "other_spins_edge_above_the_conduction_band_bottom_eV": 0.26, "top_and_bottom_have_opposite_spins": true}, "ground_state": {"method": "r²SCAN+U", "program": "our DFT code", "energy_above_hull_meV_per_atom": 25, "magnetic_order": "ferrimagnetic"}, "notes_on_the_results": {"notes": ["The remaining notes are on the crystal's structure and ground state.", "Another structure of this formula, one from the Materials Project in space group Cmc2_1, lies 6 meV per atom below the crystal."]}, "run_times": {"this_property": ["Our DFT code, r²SCAN+U single point with density of states (32 atoms, 60 k-points, 528-point k-mesh for the density of states, spin-polarised): 15 min on 16 vCPUs (Intel Xeon)."]}}